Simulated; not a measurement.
{"formula": "CaGeTe2", "space_group": "R-3m", "property": "band gap", "method": {"name": "HSE06, without phonons or spin–orbit coupling, but for the values that name the coupling", "program": "dft", "known_error": "In our tests on 150 semiconductors to which it gave 1 to 4 eV, HSE06 missed the measured gap by 0.3 eV on average, and was up to about 1 eV too narrow in ionic ones."}, "notes": ["The change that spin–orbit coupling makes to the gap is from HSE06 made self-consistent with it.", "In our tests on 16 gaps under 4 eV, HSE06 with the coupling was 0.2 eV narrower than measured on average, and it can be 1 eV narrower in an ionic crystal.", "Coordinates of k are in the reciprocal axes of the conventional cell."], "caution": "The crystal's structure or ground state is in some doubt; see the notes after the results.", "values": {"band_gap_eV": 2.08, "gap_type": "direct", "valence_top_at": "zone-boundary point k = (0, 0, 1.5)", "conduction_bottom_at": "zone-boundary point k = (0, 0, 1.5)", "least_direct_gap_eV": 2.08, "band_gap_with_spin_orbit_eV": 1.86, "least_direct_gap_with_spin_orbit_eV": 1.86}, "structure": {"cell": {"a": 4.345, "c": 21.612}, "sites": [["Ca", "3a", 0, 0, 0], ["Ge", "3b", 0, 0, 0.5], ["Te", "6c", 0, 0, 0.2446]], "relaxed_in": "r²SCAN+rVV10", "starting_structure": "a calculated one from the Alexandria database"}, "ground_state": {"method": "r²SCAN+rVV10", "program": "dft", "energy_above_hull_meV_per_atom": 101, "band_gap_eV": 1.75, "band_gap_with_spin_orbit_eV": 1.52, "magnetic_order": "none"}, "notes_on_the_results": {"notes": ["The remaining notes are on the crystal's structure and ground state.", "Another structure of this formula, one from Alexandria in space group Pm, lies 54 meV per atom below the crystal."]}, "run_times": {"this_property": ["HSE06 single point with band energies (4 atoms, 108 k-points, bands at 3 k-points): 24 s on 16 vCPUs (Intel Xeon).", "HSE06 single point (4 atoms, 32 k-points): 5 s on 16 vCPUs (Intel Xeon).", "HSE06+SOC single point (4 atoms, 32 k-points): 25 s on 16 vCPUs (Intel Xeon).", "Together these used 14 vCPU-minutes."]}}